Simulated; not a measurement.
{"series": "Permittivity and gap: perovskite BaTiO₃ with 6 M for Ba in 8 formula units, with its cations in a quasi-random order, stress-free", "what_changes": "M", "about": "These values are gathered from the members' own records, and the series may have further members that aren't given here. A pair of members is compared in the methods that have both. The methods disagree on it if two put it in opposite orders, each by more than any stated margin, and it's otherwise too close to tell if one is within that margin. Signs are counted likewise. A percentage is null where the mean size is within the margin. Agreement between methods doesn't show that they're right.", "quantities": [{"quantity": "1000 over the mean static permittivity", "methods_and_checks": ["DFT in VASP at 0 K, in small ordered cells, from structures that the learned potential PET-MAD proposed. Each functional has its own relaxations. A ferroelectric cell's permittivity is that of one frozen domain. So a dopant or strain that makes it more polar can lower it here, and yet raise it at room temperature, by bringing the Curie point nearer. No such permittivity has a check against measurements. Of the checks against measurements that bear on such cells, r²SCAN+rVV10 passed 2 and missed 3, as the members' records say. It missed the check of changes with doping and alloying. A doped cell is one arrangement in one shape of cell, either of which can decide the sign of a change."], "members": [{"member": "Ca", "note": "As the cell repeats, its remaining Ba atoms form endless rows of sites under 4 Å apart. Its own record lists a doubt."}, {"member": "Pb", "note": "As the cell repeats, its remaining Ba atoms form endless rows of sites under 4 Å apart. By formal charges, its ions' shifts give a polarisation in µC/cm² of 49.2 in r²SCAN+rVV10, 49.5 in PBEsol and 40.6 in the LDA. Its own record lists a doubt.", "r²SCAN+rVV10": 10.1, "PBEsol": 9.6, "LDA": 5.3}]}, {"quantity": "the permittivity between fields of ±1 MV/cm along the most polarisable axis", "methods_and_checks": ["DFT in VASP at 0 K, in small ordered cells, from structures that the learned potential PET-MAD proposed. Each functional has its own relaxations. Of the checks against measurements that bear on such cells, r²SCAN+rVV10 passed none and missed 1, as the members' records say. A doped cell is one arrangement in one shape of cell, either of which can decide the sign of a change."], "members": [{"member": "Ca", "note": "As the cell repeats, its remaining Ba atoms form endless rows of sites under 4 Å apart. Its own record lists a doubt."}, {"member": "Pb", "note": "As the cell repeats, its remaining Ba atoms form endless rows of sites under 4 Å apart. Its own record lists a doubt.", "r²SCAN+rVV10": 129.0, "PBEsol": 135.0, "LDA": 221.0}]}, {"quantity": "the gap, in eV", "methods_and_checks": ["DFT in VASP at 0 K, in small ordered cells, from structures that the learned potential PET-MAD proposed. Each functional has its own relaxations, but for the hybrids and any G₀W₀, which are on the r²SCAN+rVV10 structures. Of the checks against measurements that bear on such cells, HSE06 passed 1 and missed none, as the members' records say. A doped cell is one arrangement in one shape of cell, either of which can decide the sign of a change."], "members": [{"member": "Ca", "note": "As the cell repeats, its remaining Ba atoms form endless rows of sites under 4 Å apart. Its own record lists a doubt.", "r²SCAN+rVV10": 2.58, "PBEsol": 2.2, "LDA": 2.22, "HSE06": 3.73, "dielectric-dependent hybrid": 3.72}, {"member": "Pb", "note": "As the cell repeats, its remaining Ba atoms form endless rows of sites under 4 Å apart. Its own record lists a doubt.", "r²SCAN+rVV10": 2.01, "PBEsol": 1.65, "LDA": 1.49, "HSE06": 2.89, "dielectric-dependent hybrid": 2.81}], "agreement": {"margin": 0.02, "all methods": {"on_each_member's_sign": {"agree": 2, "disagree": 0}, "on_each_pair's_order": {"agree": 1, "disagree": 0}}, "PBEsol against r²SCAN+rVV10": {"on_each_member's_sign": {"agree": 2, "disagree": 0}, "on_each_pair's_order": {"agree": 1, "disagree": 0}, "mean_difference": -0.37, "mean_absolute_difference_as_percent_of_the_mean_size": 16.1, "mean_absolute_difference_in_changes_between_members_as_percent_of_their_mean_size": 3.5}, "LDA against r²SCAN+rVV10": {"on_each_member's_sign": {"agree": 2, "disagree": 0}, "on_each_pair's_order": {"agree": 1, "disagree": 0}, "mean_difference": -0.44, "mean_absolute_difference_as_percent_of_the_mean_size": 19.2, "mean_absolute_difference_in_changes_between_members_as_percent_of_their_mean_size": 28.1}, "HSE06 against r²SCAN+rVV10": {"on_each_member's_sign": {"agree": 2, "disagree": 0}, "on_each_pair's_order": {"agree": 1, "disagree": 0}, "mean_difference": 1.02, "mean_absolute_difference_as_percent_of_the_mean_size": 44.2, "mean_absolute_difference_in_changes_between_members_as_percent_of_their_mean_size": 47.4}, "dielectric-dependent hybrid against r²SCAN+rVV10": {"on_each_member's_sign": {"agree": 2, "disagree": 0}, "on_each_pair's_order": {"agree": 1, "disagree": 0}, "mean_difference": 0.97, "mean_absolute_difference_as_percent_of_the_mean_size": 42.3, "mean_absolute_difference_in_changes_between_members_as_percent_of_their_mean_size": 59.6}}}]}